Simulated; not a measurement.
{"formula": "Nb3Ru4Sn", "space_group": "Pmma", "property": "Mössbauer parameters", "of": {"nucleus": "119Sn"}, "method": {"name": "r²SCAN", "program": "dft", "known_error": "In our tests its isomer shifts missed 27 measured ones by 0.12 mm/s on average, and its splittings were typically a quarter off, and too large for tin(II)."}, "notes": ["The parameters are for atoms at rest. Velocities are for the γ ray of 23.87 keV. The splitting has the sign of eQVzz, for the excited level's tabulated quadrupole moment Q of −132 mb (Stone, IAEA, INDC(NDS)-0833, 2021).", "The hyperfine field rests on the calculated magnetic order, leaves out its orbital and dipolar parts, and isn't given as a value. At Sb in Pd₂MnSb it was 15% too large (Phys. Rev. C 13, OSTI 7362589).", "The isomer shift is against CaSnO₃ or SnO₂, from the density at the nucleus by a straight line that is fitted to the measured shifts of 27 sites. How well it ranks similar crystals hasn't been tested.", "Spin–orbit coupling is left out, which can move the gradients at and beside Sn. In our tests it moved some heavy elements' by next to nothing, and Bi's in Bi₂Se₃ by over half.", "The gradients are those of the magnetic state, whose order, uneven filling of the orbitals or slight distortion can give a site a gradient or an asymmetry that the structure's symmetry forbids.", "Where the asymmetry is near 1, the signs and Vzz's axis say little."], "caution": "The crystal's structure or ground state is in some doubt; see the notes after the results.", "structure": {"cell": {"a": 9.035, "b": 6.149, "c": 4.586}, "sites": [["Nb", "2a", 0, 0, 0], ["Nb", "2e", 0.25, 0, 0.4571], ["Nb", "2f", 0.25, 0.5, 0.4577], ["Ru", "4h", 0, 0.2447, 0.5], ["Ru", "4k", 0.25, 0.2496, 0.9393], ["Sn", "2b", 0, 0.5, 0]], "relaxed_in": "r²SCAN", "starting_structure": "a calculated one from the Alexandria database"}, "values": {"sites": {"Sn": {"isomer_shift_mm_per_s": 1.26, "quadrupole_splitting_mm_per_s": 0.26, "Vzz_1e21_V_per_m2": -2.79, "asymmetry": 0.85, "Vzz_axis": "at 40° to its shortest bond (to Ru)", "contact_hyperfine_field_T": null}}}, "ground_state": {"method": "r²SCAN", "program": "dft", "energy_above_hull_meV_per_atom": 81, "magnetic_order": "ferromagnetic", "kind_of_order_is_decided_in_this_method": false}, "notes_on_the_results": {"notes": ["At Sn the calculation gives a contact hyperfine field of +1.0 T, counted as positive along the crystal's net spin moment.", "By Löwdin's projections, Sn's valence shell holds 1.23 s and 2.89 p electrons, of which the p orbital along the axis of Vzz holds 0.99 electrons, and the two across it 0.95 each on average. These counts move charge from anions to cations, so they compare only between sites with like neighbours, and to about 0.03 electron. In our tests an imbalance of under 0.2 electron followed the gradient poorly. In a few test crystals an s electron was worth about +3.6 mm/s of shift, and a p electron −0.4.", "The remaining notes are on the crystal's structure and ground state.", "Started from a learned potential's guess instead, DFT relaxes the crystal into another form, with space group P4/mmm and 15.88 Å³ per atom, which is 18 meV per atom lower, and which the energy above the hull doesn't count.", "The magnetic order is undecided, since the lowest states are too close to rank with confidence. DFT often gives a metal weak moments that the real one lacks, so this one's may not be real."]}, "run_times": {"this_property": ["r²SCAN single point with electric field gradients, 2 runs (16 atoms, spin-polarised): 79 s (336 k-points) and 2.0 min (700 k-points) on 16 vCPUs (Intel Xeon).", "r²SCAN single point (16 atoms, 336 k-points, spin-polarised): 92 s on 16 vCPUs (Intel Xeon).", "Together these used 78 vCPU-minutes."]}}